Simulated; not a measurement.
{"formula": "AgAlCl5", "space_group": "C2/c", "property": "magnetic ground state among collinear orders", "method": {"name": "r²SCAN+rVV10", "program": "dft", "known_error": "On insulators without a U in our tests, it told rightly whether a magnet has a net moment or is an antiferromagnet in 124 of 135, missed measured ordered moments by 0.4 μB on average, and gave an order to 9 of 22 that really have none. Its competing phases and elements may have used any of our builds. Put on one zero, their energies agreed within 0.13 meV per atom in nine of ten, but about one magnetic run in fifty ended in another state."}, "notes": ["The moments are spins alone, and a site's is that within a sphere whose radius is about 0.4 of its atom's shortest bond.", "A label such as Cl2 counts that element's sites, in the structure's order."], "caution": "Some of these results are doubtful; see the notes after them.", "structure": {"cell": {"a": 9.049, "b": 10.161, "c": 8.642, "beta": 111.03}, "sites": [["Ag", "4a", 0, 0, 0], ["Al", "4e", 0, 0.3262, 0.25], ["Cl", "4e", 0, 0.8937, 0.25], ["Cl", "8f", 0.1398, 0.2031, 0.1477], ["Cl", "8f", 0.1647, 0.4366, 0.4441]], "relaxed_in": "r²SCAN+rVV10", "starting_structure": "a calculated one from the Alexandria database"}, "values": {"magnetic_order": "antiferromagnetic", "kind_of_order_is_decided_in_this_method": true, "net_moment_μB_per_formula_unit": 0.0, "site_moments_μB": {"Ag": [0.29, -0.29], "Cl2": [0.07, -0.07]}, "list_of_orders": [{"order": "the ground state's order (spins opposed in all of the Ag–Ag pairs at 4.34 Å and all at 6.80 Å)", "energy_meV_per_magnetic_atom": -34}, {"order": "spins opposed in all of the Ag–Ag pairs at 4.34 Å and none at 6.80 Å", "energy_meV_per_magnetic_atom": -32}, {"order": "spins opposed in half of the Ag–Ag pairs at 4.34 Å and none at 6.80 Å", "energy_meV_per_magnetic_atom": -7.0}, {"order": "spins opposed in half of the Ag–Ag pairs at 4.34 Å and all at 6.80 Å", "energy_meV_per_magnetic_atom": -3.4}, {"order": "no moments", "energy_meV_per_magnetic_atom": 0}]}, "ground_state": {"method": "r²SCAN+rVV10", "program": "dft", "energy_above_hull_meV_per_atom": 32}, "notes_on_the_results": {"notes": ["By their coarse meshes of k-points, the list's energies can be several meV off.", "Spins are opposed in all of the Ag–Ag pairs at 4.32 Å. The spins form alternating (1 0 −1) layers, 3.6 Å apart.", "This is the lowest state found from seven collinear starts. The list's distances and energies, per Ag, are from rougher runs with fewer k-points, on the structure relaxed from parallel spins. With the two compared states relaxed and with the full k-points, this state lies 30 meV per Ag below the state without moments. The list leaves out further states, from −2.9 up. In the list, the state at 0 is a metal.", "In r²SCAN+rVV10, a gap as narrow as this crystal's is often half the real one, or less."]}}